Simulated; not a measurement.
{"formula": "Mg2SeS", "space_group": "R-3m", "property": "point defect", "of": {"defect": "interstitial Se"}, "method": {"name": "HSE06 supercell at one k-point, with the atoms held where r²SCAN left them after a search in PBEsol, and corrected for its size", "program": "VASP 6.6.1, with our DFT code for the band gap and the permittivities, and pydefect 0.10.1 for the correction"}, "notes": ["Charges from 0 to −2 were calculated, in a supercell of 48 atoms whose images lie 10.0 Å apart. There, at one mean-value k-point, away from Γ, VASP relaxed twelve defect structures with PBEsol, and then, with r²SCAN, the best at each charge that the defect held. A relaxation stops, often at its first step in the second functional, once it is predicted to gain under 4 meV more in the first or 8 meV in the second, and that gain is counted. One that runs out of steps may have up to 50 meV left. The size correction (after Kumagai and Oba) uses a static permittivity of 15.9 to 16.1 by axis.", "Only its likeliest places were calculated, so a lower one may have been missed. Only the nearest neighbours are listed, so longer bonds may be left out.", "The remaining notes are on the crystal's structure and ground state.", "The gap in r²SCAN is typically 20 to 30% too narrow, by our tests."], "caution": "Some of these results are doubtful; see the notes after them.", "values": {"host_band_gap_eV": 2.89, "stable_charges": [0], "further_charges_may_be_stable": true, "transition_levels": []}, "structure": {"cell": {"a": 3.775, "c": 18.497}, "sites": [["Mg", "6c", 0, 0, 0.2469], ["Se", "3a", 0, 0, 0], ["S", "3b", 0, 0, 0.5]], "relaxed_in": "r²SCAN", "starting_structure": "a calculated one from the Alexandria database"}, "ground_state": {"method": "r²SCAN", "program": "our DFT code", "energy_above_hull_meV_per_atom": 19, "magnetic_order": "none"}, "notes_on_the_results": {"notes": ["VASP then ran HSE06 on three of the defect's structures and on the perfect cell, with the atoms held. Those are the states that were stable in r²SCAN or might become so, and the hybrid hasn't tested any other charge. The valence-band top is the perfect cell's highest level, moved by r²SCAN's step from its k-point to the true top, and the gap of 2.9 eV is HSE06's by our DFT code.", "The defect is neutral at every Fermi level, with no level found in the gap. No positive state was found to be stable in the gap. No negative state was found to be stable in the gap (though the crossing (0/−1) lies only 0.19 eV inside the conduction band).", "Counting from the valence-band top, the study from r²SCAN's energies, in the same gap, has no level in the gap.", "At a charge of 0, it has 1 S at 2.13 Å and 3 Mg at 2.51 Å, and one S atom has moved 1.1 Å away from it.", "No run was made at a positive charge, since the search stops where PBEsol shows no level of the defect's own for more holes, so such a state isn't ruled out.", "HSE06 often makes so wide a gap too narrow, by a few tenths of an eV or, in the widest, by over 2 eV, so levels may lie further from one edge or both than is given, and one just inside the true gap may be missed."], "on_the_method": {"known_error": "This sort of defect wasn't checked systematically, but donors' levels deeper than 0.1 eV were 0.3 eV from measured ones on average, and anion vacancies' 0.5 eV."}}, "run_times": {"this_property": ["Our DFT code, r²SCAN single point (4 atoms, 108 k-points): 4 s on 4 vCPUs (Intel Xeon).", "Our DFT code, HSE06 single point (4 atoms, 108 k-points): 10 s on 16 vCPUs (Intel Xeon).", "Our DFT code, r²SCAN single point with band energies (4 atoms, 256 k-points, bands at 4 k-points): 6 s on 4 vCPUs (Intel Xeon).", "Our DFT code, r²SCAN DFPT Γ-point phonons, permittivity and Born charges with their ground state (4 atoms, 108 k-points, further k-points of its own for the field's response): 18 s on 4 vCPUs (AMD EPYC).", "pydefect, finite-size charge corrections, 8 runs: 2 to 3 s each on 4 vCPUs (AMD EPYC), summing to 22 s.", "Its runs, timed or not, include those on the perfect crystal, and the semilocal search for the defect's structures."]}}